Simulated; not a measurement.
{"formula": "K2Na4Be2O5", "space_group": "P4_2/mnm", "property": "point defect", "of": {"defect": "N on O's site", "site": ["O", "8j", 0.2257, 0.2257, 0.3619]}, "method": {"name": "HSE06 supercell at one k-point, with the atoms held where r²SCAN left them after a search in PBEsol, and corrected for its size", "program": "VASP 6.6.1, with our DFT code for the band gap and the permittivities, and pydefect 0.10.1 for the correction"}, "notes": ["Only the nearest neighbours are listed, so longer bonds may be left out.", "The remaining notes are on the crystal's structure and ground state.", "The gap in r²SCAN is typically 20 to 30% too narrow, by our tests."], "caution": "Some of these results are doubtful; see the notes after them.", "values": {"host_band_gap_eV": 4.14, "stable_charges": [1, 0, -1], "transition_levels": [{"charges": "+1/0", "above_valence_band_eV": 0.28, "below_conduction_band_eV": 3.87}, {"charges": "0/-1", "above_valence_band_eV": 3.19, "below_conduction_band_eV": 0.96}]}, "structure": {"cell": {"a": 5.923, "c": 9.948}, "sites": [["K", "4f", 0.32, 0.32, 0], ["Na", "4d", 0, 0.5, 0.25], ["Na", "4e", 0, 0, 0.2256], ["Be", "4g", 0.1873, 0.8127, 0], ["O", "2a", 0, 0, 0], ["O", "8j", 0.2257, 0.2257, 0.3619]], "relaxed_in": "r²SCAN", "starting_structure": "a calculated one from the Materials Project"}, "ground_state": {"method": "r²SCAN", "program": "our DFT code", "energy_above_hull_meV_per_atom": 0, "magnetic_order": "none"}, "notes_on_the_results": {"notes": ["Charges from +1 to −1 were calculated, in a supercell of 104 atoms whose images lie 11.8 Å apart. There, at one mean-value k-point, away from Γ, VASP relaxed ten defect structures with PBEsol, and then, with r²SCAN, the best at each charge that the defect held. A relaxation stops, often at its first step in the second functional, once it is predicted to gain under 4 meV more in the first or 8 meV in the second, and that gain is counted. One that runs out of steps may have up to 50 meV left. The size correction (after Kumagai and Oba) uses a static permittivity of 6.4 to 7.3 by axis. Of two sites it is on the one that is lowest at a charge of −1, by 0.08 eV in PBEsol. Its other charges were started only there, and on another site its levels may differ.", "VASP then ran HSE06 on three of the defect's structures and on the perfect cell, with the atoms held. Those are the states that were stable in r²SCAN or might become so, and the hybrid hasn't tested any other charge. The valence-band top is the perfect cell's highest level, moved by r²SCAN's step from its k-point to the true top, and the gap of 4.1 eV is HSE06's by our DFT code.", "As the Fermi level rises through the gap, the defect's charge goes from +1 to 0, then −1. (+1/0) lies 0.28 eV above the valence-band top and 3.87 eV below the conduction-band bottom. (0/−1) lies 3.19 eV above the valence-band top and 0.96 eV below the conduction-band bottom.", "Counting from the valence-band top, the study from r²SCAN's energies, in the same gap, has (+1/0) at 0.23 eV; (0/−1) at 3.18 eV.", "At a charge of −1, it has 1 Be at 1.60 Å and 4 Na at 2.34 to 2.41 Å, where O had 1 Be at 1.55 Å and 4 Na at 2.33 to 2.46 Å. At a charge of 0, with one unpaired electron and 81% of the atoms' spin on one N, it has 1 Be at 1.62 Å and 4 Na at 2.42 to 2.47 Å, where O had 1 Be at 1.55 Å and 4 Na at 2.33 to 2.46 Å. At a charge of +1, it has 1 Be at 1.56 Å, 1 O at 1.78 Å and 1 Na at 2.29 Å, where O had 1 Be at 1.55 Å and 4 Na at 2.33 to 2.46 Å (of which 3 Na are now 2.58 to 3.09 Å away), and lies 0.7 Å off the site.", "In the study in r²SCAN, the last hole at a charge of +1 is bound hardly more deeply, if at all, than one that traps itself in the perfect crystal, which gains 0.70 eV with its self-interaction avoided. So it may belong or pass to the host, and that charge may not be stable. HSE06 often makes so wide a gap too narrow, by a few tenths of an eV or, in the widest, by over 2 eV, so levels may lie further from one edge or both than is given, and one just inside the true gap may be missed."], "on_the_method": {"known_error": "Only two deep acceptors' levels were checked, which were 0.06 and 0.13 eV deeper than measured."}}, "run_times": {"this_property": ["Our DFT code, r²SCAN single point (26 atoms, 36 k-points): 16 s on 4 vCPUs (Intel Xeon).", "Our DFT code, HSE06 single point with band energies (26 atoms, 18 k-points, bands at 1 k-point): 33 s on 16 vCPUs (AMD EPYC).", "Our DFT code, r²SCAN single point with band energies (26 atoms, 75 k-points, bands at 4 k-points): 12 s on 4 vCPUs (Intel Xeon).", "Our DFT code, r²SCAN DFPT Γ-point phonons, permittivity and Born charges with their ground state (26 atoms, 36 k-points, further k-points of its own for the field's response): 37 s on 16 vCPUs (AMD EPYC).", "pydefect, finite-size charge corrections, 11 runs: 2 to 3 s each on 4 vCPUs (AMD EPYC), summing to 26 s.", "Its runs, timed or not, include those on the perfect crystal, and the semilocal search for the defect's structures."]}}